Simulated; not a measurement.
{"title": "On fluorinated β-Ga₂O₃(010), with 11.6 F per nm², SiCl(CH₃)₃ hands one Cl to one Ga atom, and leaves with one of the surface's halogen atoms", "sort": "barrier of a ligand exchange", "process": "A model of a step in thermal atomic layer etching. Materials and reagents are varied systematically, so this pair needn't be a known or workable etch.", "equation": "F* + SiCl(CH₃)₃ → Cl* + SiF(CH₃)₃", "notation": "A star marks what is bound to the surface. Each gas is the one written molecule, though some would condense or form dimers, as those of Al and Ga do strongly.", "surface": "fluorinated β-Ga₂O₃(010), with 11.6 F per nm². The reacting atom is one of the top Ga atoms, chosen for its bonds to F. It starts with 3 F and 2 O as neighbours, of which no F is terminal. Only paths that hand the ligand to that atom were searched.", "series": [{"series": "On fluorides and fluorinated surfaces, SiCl(CH₃)₃ hands one Cl to a metal atom, and leaves with one of the surface's halogen atoms", "what_changes": "the surface", "here": "fluorinated β-Ga₂O₃(010), with 11.6 F per nm²"}, {"series": "On fluorinated β-Ga₂O₃(010), with 11.6 F per nm², a reagent hands one Cl to one Ga atom, and leaves with one of the surface's halogen atoms", "what_changes": "the reagent", "here": "SiCl(CH₃)₃"}, {"series": "On fluorinated β-Ga₂O₃(010), with 11.6 F per nm², a compound of Si hands one Cl to one Ga atom, and leaves with one of the surface's halogen atoms", "what_changes": "the ligands that stay", "here": "SiCl(CH₃)₃"}, {"series": "On fluorinated β-Ga₂O₃(010), with 11.6 F per nm², Si(CH₃)₃L hands one L to one Ga atom, and leaves with one of the surface's halogen atoms", "what_changes": "the ligand L", "here": "Cl"}], "method": {"slab": "The slab was cut from the bulk crystal, with 6 planes, of which the lowest 2 are held. Some of the top layer's O were each exchanged for two F, at places that were sought with the learned potential PET-MAD and ranked in r²SCAN+rVV10. Its back has the same ending, which is held too. For this record DFT relaxed all but the 48 held atoms of the slab's 136 (Ga₄₈O₅₆F₃₂), in a periodic cell of 11.59 by 12.21 Å at 104° (1.37 nm²) that is 27.5 Å high.", "dft": "Plane-wave PAW DFT, with a cutoff of 570 eV (around which the plane waves fade out), the Γ point alone, Gaussian smearing of 0.02 eV and a dipole correction. Each gas is one molecule in a box, at the same cutoff. Structures were converged on r²SCAN+rVV10's own forces, to 0.03 eV/Å unless a doubt says otherwise, by our optimiser, in which a learned potential only chooses the next point. Each energy is then a single point with a search for lower electronic states, magnetic ones included. The values in HSE06-D3(BJ), rev-vdW-DF2, RPBE and ωB97M-V are such single points on r²SCAN+rVV10's structures, and not those methods' own minima or saddles. RPBE has no dispersion term, so can put a state that dispersion binds, as it does a large adsorbed molecule, far too high.", "search": "Paths were searched with the potential PET-MAD (PET-MAD-S 1.6, learned from r²SCAN without spin), with D3(BJ) added. From 16 choices of reacting atoms it relaxed 211 poses with the bonds half made, tried to climb from 33 of them to saddles, and drove the bonds from 20 other starts, and found 19 paths, repeats included. The choices were of these sorts: Si goes to a terminal F that isn't bonded to that Ga atom; Si goes to a bridging F of the same Ga atom; Si goes to a bridging F that isn't bonded to that Ga atom. 4 of the lowest paths were then tried in the DFT run that gave the path that was first chosen. Each saddle has a negative curvature in DFT, and was followed down on both sides. A lower path, or another reaction altogether, may exist. Any barrier between the gas and the path's start wasn't searched for in DFT. Where a path's products lie above its saddle, it was ranked mostly by their energy in the potential. The potential also searched for deeper bound states, from about 30 starts in which the ligand had already passed.", "zero_point_terms": "They are harmonic, from the vibrations of 13 atoms at and around the reacting bonds, with all the others held. None is given for a value whose free molecule isn't wholly among those atoms.", "warnings": "The optimiser's points go through the program's interface for dynamics, which can warn of a trajectory's energy whenever the search jumps to an unrelated structure. A real change of electronic state at a given structure shows against its single point, and is then listed as a doubt."}, "known_errors": ["This sort missed our check against the temperatures at which chlorosilanes begin to exchange Cl for F on fluoride powders, which tests only an order. Over 14 cases, the path's highest point over the free reagent in r²SCAN+rVV10 put 16 of 22 like pairs (73%) in the measured order, where the mark was 75% and chance gives 50%. No other reagent or sort of surface was tested. Si(CH₃)₄, which doesn't react, lay above SiCl₄ on 5 of the 5 fluorides that have both values, where the mark was 5 of 6. No single step's measured barrier was found.", "A search with twice the effort and another seed led DFT to a highest saddle or a product over 0.1 eV lower in 8 of 28 repeated cases (by up to 1.19 eV), and to another sort of outcome in 3. On bare oxides alone, it found a lower one in 4 of 7. A finer k-mesh changed 14 cases' energies by 0.003 eV on average (0.4% of their mean size), and by at most 0.01.", "Molecules and crystals passed our check of the changes between like cases, against measured or tabulated enthalpies, which include the vibrations that these energies lack. r²SCAN+rVV10's mean errors, with their shares of the enthalpies' mean size, were 0.17 eV (5%) for 19 sublimations of halides, 0.10 eV (9%) for 13 gaseous dimers and adducts, 0.31 eV (33%) for 9 gas reactions that each exchange two to four F for Cl (half of it from InF₃ alone) and 0.33 eV (35%) for 4 reactions that form gaseous acetylacetonates. In the first two groups its values mostly lie above the enthalpies. On r²SCAN+rVV10's structures the four shares were 4, 8, 50 and 52% in HSE06-D3(BJ); 11, 10, 39 and 46% in rev-vdW-DF2; 43, 42, 41 and 53% in RPBE; 4, 5, 35 and 24% in ωB97M-V.", "Energies are electronic ones, extrapolated to no smearing, with no zero-point, thermal or entropy terms and no spin–orbit coupling. They hold for this slab and coverage, and the slab's size wasn't varied for this case."], "doubts": ["Some of these results are doubtful; see the notes after them."], "reacting_bonds": {"site_and_mechanism": "Si goes to a terminal F that isn't bonded to that Ga atom", "bonds_to_form": ["Cl138–Ga125", "Si137–F134"], "bonds_to_break": ["Si137–Cl138"]}, "outcome": "One saddle was found on the path. This path's largest rise is from the path's end to the products apart. Off this path, a larger rise is the leaving molecule's desorption (with any later settling of the surface), after the exchange, from the most strongly bound state that a separate search found. ", "values": [{"quantity": "barrier", "definition": "The energy of the saddle less that of the adsorbed complex. The path itself starts 0.07 eV above the latter, and no barrier between those two was calculated.", "eV": {"r²SCAN+rVV10": 0.49, "HSE06-D3(BJ)": 0.5, "rev-vdW-DF2": 0.47, "RPBE": 0.56, "ωB97M-V": 0.46}, "agreement": "The slab's 4 methods with dispersion span 0.04 eV, or 8% of r²SCAN+rVV10's value.", "zero_point_term_to_add_eV": {"r²SCAN+rVV10": -0.01}}, {"quantity": "saddle's energy from the gas", "definition": "The energy of the saddle less that of the reactants apart. It's negative where the saddle lies below the gas's level.", "eV": {"r²SCAN+rVV10": -0.57, "HSE06-D3(BJ)": -0.49, "rev-vdW-DF2": -0.36, "RPBE": 0.77, "ωB97M-V": -0.56}, "agreement": "The slab's 4 methods with dispersion agree on the sign, and span 0.21 eV, or 37% of r²SCAN+rVV10's value. RPBE, without dispersion, has the opposite sign to r²SCAN+rVV10."}, {"quantity": "reverse barrier", "definition": "The energy of the saddle less that of the path's end.", "eV": {"r²SCAN+rVV10": 0.79, "HSE06-D3(BJ)": 0.86, "rev-vdW-DF2": 0.76, "RPBE": 0.85, "ωB97M-V": 0.8}, "agreement": "The slab's 4 methods with dispersion span 0.10 eV, or 13% of r²SCAN+rVV10's value.", "zero_point_term_to_add_eV": {"r²SCAN+rVV10": -0.02}}, {"quantity": "largest rise", "definition": "Each method's own largest rise from one state to a later one, between the reactants and the products, among the path's states that it calculated. In r²SCAN+rVV10 it's from the path's end to the products apart.", "eV": {"r²SCAN+rVV10": 0.64, "HSE06-D3(BJ)": 0.61, "rev-vdW-DF2": 0.47, "RPBE": 0.77, "ωB97M-V": 0.62}, "agreement": "The slab's 4 methods with dispersion span 0.17 eV, or 27% of r²SCAN+rVV10's value."}, {"quantity": "adsorption energy", "definition": "The energy of the adsorbed complex less that of the reactants apart. It's negative where the gas binds, before it reacts. Only places near the reacting sites were searched.", "eV": {"r²SCAN+rVV10": -1.06, "HSE06-D3(BJ)": -0.99, "rev-vdW-DF2": -0.83, "RPBE": 0.21, "ωB97M-V": -1.03}, "agreement": "The slab's 4 methods with dispersion agree on the sign, and span 0.23 eV, or 22% of r²SCAN+rVV10's value. RPBE, without dispersion, has the opposite sign to r²SCAN+rVV10."}, {"quantity": "reaction energy", "definition": "The energy of the products apart less that of the reactants apart. It's negative where the step releases energy. The surface after was relaxed from this path's end, and may not be in its lowest form.", "eV": {"r²SCAN+rVV10": -0.72, "HSE06-D3(BJ)": -0.75, "rev-vdW-DF2": -0.69, "RPBE": -0.55, "ωB97M-V": -0.75}, "agreement": "The slab's 4 methods with dispersion agree on the sign, and span 0.06 eV, or 8% of r²SCAN+rVV10's value. RPBE, without dispersion, has the same sign as r²SCAN+rVV10."}, {"quantity": "reaction energy before anything leaves", "definition": "The energy of the path's end less that of the reactants apart.", "eV": {"r²SCAN+rVV10": -1.36, "HSE06-D3(BJ)": -1.35, "rev-vdW-DF2": -1.12, "RPBE": -0.07, "ωB97M-V": -1.37}, "agreement": "The slab's 4 methods with dispersion agree on the sign, and span 0.25 eV, or 18% of r²SCAN+rVV10's value. RPBE, without dispersion, has the same sign as r²SCAN+rVV10."}, {"quantity": "desorption energy of what leaves", "definition": "The energy of the products apart less that of the path's end. It includes the surface's relaxation afterwards, and no barrier to it was searched for.", "eV": {"r²SCAN+rVV10": 0.64, "HSE06-D3(BJ)": 0.61, "rev-vdW-DF2": 0.43, "RPBE": -0.48, "ωB97M-V": 0.62}, "agreement": "The slab's 4 methods with dispersion agree on the sign, and span 0.21 eV, or 33% of r²SCAN+rVV10's value. RPBE, without dispersion, has the opposite sign to r²SCAN+rVV10."}, {"quantity": "reaction energy once the surface has settled", "definition": "The same equation's energy, with the surface after in the lowest form that a separate search found for the ligand on that atom. It was relaxed by DFT, at a cutoff of 570 eV throughout, and no path to it was calculated. This record's doubts don't cover that form.", "eV": {"r²SCAN+rVV10": -0.78, "rev-vdW-DF2": -0.74, "RPBE": -0.56, "HSE06-D3(BJ)": -0.83, "ωB97M-V": -0.77}, "agreement": "The slab's 4 methods with dispersion agree on the sign, and span 0.09 eV, or 12% of r²SCAN+rVV10's value. RPBE, without dispersion, has the same sign as r²SCAN+rVV10."}, {"quantity": "energy of the deepest bound state that a separate search found", "definition": "From the reactants apart. The potential proposed it, and DFT relaxed it. The way into it wasn't calculated. In it the exchange is done, and the molecule that is to leave is still adsorbed. It has the bonds Ga118–Cl138 2.14, Ga127–F134 1.98, F134–Si137 1.70, Si137–C139 1.84, Si137–C143 1.84 and Si137–C147 1.85 Å.", "eV": {"r²SCAN+rVV10": -2.0, "HSE06-D3(BJ)": -1.92, "rev-vdW-DF2": -1.68, "RPBE": -0.58, "ωB97M-V": -2.01}, "agreement": "The slab's 4 methods with dispersion agree on the sign, and span 0.33 eV, or 16% of r²SCAN+rVV10's value. RPBE, without dispersion, has the same sign as r²SCAN+rVV10."}, {"quantity": "rise from that state", "definition": "The energy of the leaving gas and the surface after the step, less that state's. It is the leaving molecule's desorption (with any later settling of the surface), after the exchange, from the most strongly bound state that a separate search found. It matters only if the molecule reaches that state. The other values count from the path's own states.", "eV": {"r²SCAN+rVV10": 1.28, "HSE06-D3(BJ)": 1.17, "rev-vdW-DF2": 0.98, "RPBE": 0.03, "ωB97M-V": 1.26}, "agreement": "The slab's 4 methods with dispersion span 0.30 eV, or 23% of r²SCAN+rVV10's value."}], "notes": ["Once the gas had left, the ligand moved to another atom, from Ga125 to Ga118.", "No rate is given, since the barrier or the vibrations that were calculated don't support one."], "states": {"about": "All of these are r²SCAN+rVV10's, unless a key names another method. An atom's number is its place in the cell, and a bonded neighbour is any atom within about 1.3 times the sum of the covalent radii, which at a saddle can be a mere contact. Energies count from the surface before the step, with any arriving gas far away. An imaginary wavenumber is from DFT's curvature along a direction that the optimiser's model gave, so its size is a lower limit. A slab's gap and edges are those of the whole thin slab at its k-points, surface states and underside included, so they aren't the material's own. Where a molecule has no bound empty level, its LUMO is a state of its box. The dipole is the whole cell's, and is positive where its positive end is on top.", "in_order": [{"state": "the surface before the step", "is": "a minimum", "bonded_neighbours_Å": {"Ga125": "O102 1.85, O116 1.87, F109 1.93, F131 1.94, F129 1.98", "F134": "Ga118 1.74"}, "bader_charges_e": {"Ga125": 2.11, "F134": -0.72}, "gap_eV": {"r²SCAN+rVV10": 3.34, "HSE06-D3(BJ)": 4.58}, "band_edges_from_the_vacuum_eV": {"r²SCAN+rVV10": {"highest_filled": -8.92, "lowest_empty": -5.59}, "HSE06-D3(BJ)": {"highest_filled": -9.83, "lowest_empty": -5.24}}, "dipole_e_Å": 0.0}, {"state": "the arriving gas", "is": "a molecule of SiC₃H₉Cl", "lengths_Å": {"Si137–Cl138": 2.08}, "bonded_neighbours_Å": {"Si137": "C143 1.86, C139 1.86, C147 1.86, Cl138 2.08", "Cl138": "Si137 2.08"}, "bader_charges_e": {"Si137": 2.96, "Cl138": -0.81}, "homo_lumo_gap_eV": {"r²SCAN+rVV10": 7.08, "HSE06-D3(BJ)": 7.34}}, {"state": "the adsorbed complex", "is": "a minimum off the path, the lowest that was found with the gas whole, which may lie at another site", "energy_eV": -1.06, "lengths_Å": {"Si137–Cl138": 2.17, "Cl138–Ga125": 2.46, "Cl138–F131": 2.74}, "bonded_neighbours_Å": {"Ga125": "O116 1.89, O102 1.91, F109 1.95, F131 2.00, F129 2.12, Cl138 2.46", "F131": "Ga127 1.88, Ga125 2.00", "Si137": "C139 1.85, C143 1.85, C147 1.85, Cl138 2.17", "Cl138": "Si137 2.17, Ga125 2.46"}, "bader_charges_e": {"Ga125": 2.07, "F131": -0.75, "Si137": 2.93, "Cl138": -0.69, "sum over the atoms from the gas": 0.18}, "gap_eV": {"r²SCAN+rVV10": 3.31, "HSE06-D3(BJ)": 4.3}, "dipole_e_Å": 0.79}, {"state": "the path's start", "is": "a minimum", "energy_eV": -0.99, "lengths_Å": {"Cl138–Ga125": 2.4, "Si137–F134": 3.09, "Si137–Cl138": 2.19}}, {"state": "the saddle", "is": "a saddle", "energy_eV": -0.57, "lengths_Å": {"Cl138–Ga125": 2.26, "Si137–F134": 1.97, "Si137–Cl138": 2.61}, "angles_deg": {"Si137–Cl138–Ga125": 116, "Cl138–Si137–F134": 71}, "imaginary_wavenumber_per_cm": 112, "bonded_neighbours_Å": {"Ga125": "O116 1.92, O102 1.93, F109 1.99, F131 2.03, F129 2.20, Cl138 2.26", "F134": "Ga118 1.84, Si137 1.97", "Si137": "C143 1.85, C147 1.86, C139 1.87, F134 1.97, Cl138 2.61", "Cl138": "Ga125 2.26, Si137 2.61"}, "bader_charges_e": {"Ga125": 2.04, "F134": -0.81, "Si137": 2.92, "Cl138": -0.59}, "gap_eV": {"r²SCAN+rVV10": 2.81, "HSE06-D3(BJ)": 3.77}, "dipole_e_Å": 0.63}, {"state": "the path's end", "is": "a minimum", "energy_eV": -1.36, "lengths_Å": {"Cl138–Ga125": 2.17, "Si137–F134": 1.73, "Si137–Cl138": 3.68}, "bonded_neighbours_Å": {"Ga125": "O116 1.93, O102 1.95, F109 2.02, F131 2.04, F129 2.33, Cl138 2.17", "F134": "Si137 1.73, Ga118 1.91", "Si137": "F134 1.73, C139 1.84, C143 1.84, C147 1.84", "Cl138": "Ga125 2.17"}, "bader_charges_e": {"Ga125": 2.0, "F134": -0.84, "Si137": 3.01, "Cl138": -0.58}, "gap_eV": {"r²SCAN+rVV10": 2.64, "HSE06-D3(BJ)": 3.65}, "dipole_e_Å": 0.61}, {"state": "the surface after the step", "is": "a minimum", "lengths_Å": {"Cl138–Ga125": 3.57}, "bonded_neighbours_Å": {"Ga125": "O102 1.85, O116 1.87, F109 1.93, F131 1.94, F129 1.98", "Cl138": "Ga118 2.14"}, "bader_charges_e": {"Ga125": 2.1, "Cl138": -0.56}, "gap_eV": {"r²SCAN+rVV10": 3.01, "HSE06-D3(BJ)": 4.03}, "band_edges_from_the_vacuum_eV": {"r²SCAN+rVV10": {"highest_filled": -8.52, "lowest_empty": -5.51}, "HSE06-D3(BJ)": {"highest_filled": -9.19, "lowest_empty": -5.16}}, "dipole_e_Å": 0.05, "other_bonds_since_the_reactants": "Ga118–Cl138 formed"}, {"state": "the leaving gas", "is": "a molecule of SiC₃H₉F", "lengths_Å": {"Si137–F134": 1.61}, "bonded_neighbours_Å": {"F134": "Si137 1.61", "Si137": "F134 1.61, C143 1.86, C139 1.86, C147 1.86"}, "bader_charges_e": {"F134": -0.88, "Si137": 3.06}, "homo_lumo_gap_eV": {"r²SCAN+rVV10": 7.31, "HSE06-D3(BJ)": 7.63}}]}, "structures": {"about": "Positions in Å of the reacting groups and the atoms that hold them, with the vacuum along +z. The minima and saddles are r²SCAN+rVV10's. The slab is periodic in its plane, so two bonded atoms may be printed a cell apart.", "the path's start": "O102 4.33 0.04 13.74; F109 5.72 2.13 14.82; O116 2.85 2.14 14.87; Ga118 3.10 3.99 14.86; Ga125 4.24 0.98 15.39; F129 5.94 -0.11 16.09; F131 2.75 -0.02 16.29; F134 3.72 4.30 16.47; Si137 2.89 2.43 18.79; Cl138 4.62 1.77 17.63; C139 2.64 0.98 19.92; H140 3.55 0.74 20.48; H141 1.85 1.20 20.63; H142 2.35 0.10 19.35; C143 3.56 3.93 19.64; H144 4.45 3.71 20.23; H145 3.81 4.70 18.91; H146 2.80 4.34 20.32; C147 1.39 2.74 17.76; H148 1.42 3.71 17.27; H149 1.24 1.96 17.02; H150 0.53 2.74 18.43", "the saddle": "O102 4.33 0.06 13.78; F109 5.74 2.15 14.78; O116 2.82 2.16 14.87; Ga118 3.07 3.98 14.81; Ga125 4.25 1.03 15.46; F129 6.00 -0.12 16.12; F131 2.72 -0.01 16.28; F134 3.88 4.24 16.43; Si137 3.06 3.88 18.19; Cl138 4.55 1.84 17.55; C139 2.93 2.88 19.77; H140 3.90 2.76 20.27; H141 2.28 3.45 20.43; H142 2.50 1.89 19.61; C143 3.77 5.52 18.69; H144 4.85 5.43 18.81; H145 3.59 6.30 17.96; H146 3.35 5.81 19.66; C147 1.39 3.79 17.38; H148 1.21 4.55 16.62; H149 1.22 2.80 16.94; H150 0.61 3.93 18.13", "the path's end": "O102 4.32 0.08 13.82; F109 5.75 2.15 14.77; O116 2.80 2.20 14.90; Ga118 3.01 4.01 14.79; Ga125 4.23 1.05 15.50; F129 6.08 -0.19 16.17; F131 2.68 -0.01 16.29; F134 3.34 4.42 16.63; Si137 2.47 4.76 18.09; Cl138 4.59 1.81 17.50; C139 3.75 4.64 19.40; H140 4.61 5.27 19.14; H141 3.34 5.02 20.34; H142 4.10 3.62 19.56; C143 1.86 6.48 17.84; H144 2.65 7.12 17.44; H145 0.99 6.51 17.18; H146 1.54 6.90 18.80; C147 1.16 3.46 18.05; H148 0.45 3.63 17.23; H149 1.60 2.47 17.96; H150 0.57 3.49 18.97", "the deeper bound state": "O102 4.34 -0.01 13.61; F109 5.70 2.14 14.80; O116 2.89 2.11 14.81; Ga118 3.13 3.96 14.91; Ga125 4.27 0.92 15.22; Ga127 1.54 -0.97 15.35; F129 5.80 0.00 16.08; F131 2.97 0.03 16.27; F134 1.33 -1.72 17.17; Si137 0.32 -2.44 18.33; Cl138 3.91 4.09 16.90; C139 -0.93 -3.43 17.42; H140 -0.46 -4.21 16.83; H141 -1.63 -3.89 18.12; H142 -1.51 -2.76 16.78; C143 1.48 -3.41 19.39; H144 1.98 -4.17 18.81; H145 2.22 -2.77 19.86; H146 0.91 -3.90 20.19; C147 -0.42 -0.98 19.20; H148 -1.13 -0.45 18.56; H149 -0.95 -1.31 20.09; H150 0.35 -0.27 19.52"}, "notes_on_the_results": {"doubts": ["This path leaves the surface 0.06 eV above its lowest form, so its reaction energy, and any rise to its products, overstate what the exchange has to cost."]}, "run_times": ["search for a molecule's low forms with the learned potential OrbMol-v2, 2 runs (14 atoms): 22 to 32 s each on 8 vCPUs (AMD EPYC).", "search for the step's paths with the learned potential PET-MAD and D3(BJ) (150 atoms): 5,262 s on 16 vCPUs (AMD EPYC).", "r²SCAN+rVV10 relaxation, with the learned potential PET-MAD choosing the steps, 18 runs (136 to 150 atoms): 41 to 491 s each on 16 vCPUs (AMD EPYC, AMD EPYC 9755, Intel Xeon, Intel Xeon 6975P-C, Intel Xeon Platinum 8488C).", "r²SCAN+rVV10 single point, with a search for lower electronic states, 24 runs (136 to 150 atoms): 69 to 301 s each on 16 vCPUs (AMD EPYC, AMD EPYC 9755, Intel Xeon, Intel Xeon 6975P-C).", "r²SCAN+rVV10 relaxation of a molecule in the DFT code, with the learned potential PET-MAD choosing the steps, 3 runs (14 atoms): 24 to 61 s each on 8 vCPUs (AMD EPYC, Intel Xeon).", "r²SCAN+rVV10 single point of a molecule in the DFT code, with a search for lower electronic states, 5 runs (14 atoms): 28 to 109 s each on 8 vCPUs (AMD EPYC, Intel Xeon).", "r²SCAN+rVV10 search for saddles and their ends in the DFT code, with the learned potential PET-MAD choosing the steps (150 atoms): 2,823 s on 16 vCPUs (Intel Xeon).", "rev-vdW-DF2 single point of a molecule in the DFT code, with a search for lower electronic states, 4 runs (14 atoms): 30 to 50 s each on 8 vCPUs (AMD EPYC, Intel Xeon).", "RPBE single point of a molecule in the DFT code, with a search for lower electronic states, 4 runs (14 atoms): 9 to 30 s each on 8 vCPUs (AMD EPYC, AMD EPYC 9755).", "HSE06-D3(BJ) single point of a molecule in the DFT code, with a search for lower electronic states, 4 runs (14 atoms): 38 to 100 s each on 8 vCPUs (AMD EPYC, Intel Xeon).", "ωB97M-V single point of a molecule in the DFT code, with a search for lower electronic states, 2 runs (14 atoms): 134 to 158 s each on 8 vCPUs (AMD EPYC, AMD EPYC 9755).", "rev-vdW-DF2 single point, with a search for lower electronic states, 5 runs (136 to 150 atoms): 44 to 106 s each on 16 vCPUs (AMD EPYC, Intel Xeon 6975P-C).", "RPBE single point, with a search for lower electronic states, 5 runs (136 to 150 atoms): 32 to 101 s each on 16 vCPUs (AMD EPYC, AMD EPYC 9755).", "HSE06-D3(BJ) single point, with a search for lower electronic states, 2 runs (136 atoms): 14 to 18 s each on one H200.", "ωB97M-V single point, with a search for lower electronic states, 4 runs (136 to 150 atoms): 35 to 57 s each on one H100.", "rev-vdW-DF2 single points on 4 structures in the DFT code, with a search for lower electronic states (150 atoms): 416 s on 16 vCPUs (AMD EPYC).", "RPBE single points on 4 structures in the DFT code, with a search for lower electronic states (150 atoms): 367 s on 16 vCPUs (Intel Xeon).", "HSE06-D3(BJ) single points on 4 structures in the DFT code, with a search for lower electronic states (150 atoms): 69 s on one H100.", "ωB97M-V single points on 4 structures in the DFT code, with a search for lower electronic states (150 atoms): 196 s on one H100.", "r²SCAN+rVV10 force constants by finite differences in the DFT code, 10 runs (136 to 150 atoms): 533 to 1,895 s each on 16 vCPUs (AMD EPYC, AMD EPYC 9755, Intel Xeon, Intel Xeon 6975P-C).", "r²SCAN+rVV10 force constants by finite differences in the DFT code, 2 runs (14 atoms): 211 to 398 s each on 8 vCPUs (AMD EPYC, Intel Xeon).", "search for bound states with the learned potential PET-MAD and D3(BJ), 2 runs (150 atoms): 322 to 452 s each on 16 vCPUs (AMD EPYC, Intel Xeon).", "HSE06-D3(BJ) single point, with a search for lower electronic states, 3 runs (136 to 150 atoms): 16 to 22 s each on one H100.", "r²SCAN+rVV10 search for a saddle and its ends in the DFT code, with the learned potential PET-MAD choosing the steps (150 atoms): 985 s on 16 vCPUs (Intel Xeon).", "rev-vdW-DF2 single points on 3 structures in the DFT code, with a search for lower electronic states (150 atoms): 290 s on 16 vCPUs (Intel Xeon 6975P-C).", "RPBE single points on 3 structures in the DFT code, with a search for lower electronic states (150 atoms): 263 s on 16 vCPUs (Intel Xeon 6975P-C).", "HSE06-D3(BJ) single points on 3 structures in the DFT code, with a search for lower electronic states (150 atoms): 57 s on one H100.", "ωB97M-V single points on 3 structures in the DFT code, with a search for lower electronic states (150 atoms): 123 s on one H100.", "ωB97M-V single point, with a search for lower electronic states (136 atoms): 46 s on one H200.", "search for low forms with the learned potential PET-MAD and D3(BJ) (136 atoms): 863 s on 16 vCPUs (Intel Xeon).", "r²SCAN+rVV10 relaxation of a molecule in the DFT code, with the learned potential OrbMol-v2 choosing the steps, 2 runs (14 atoms): 19 to 33 s each on 16 vCPUs (AMD EPYC).", "a run of the DFT code that needed more memory, 2 runs (14 atoms): 55 to 87 s each on 8 vCPUs (AMD EPYC).", "ωB97M-V single point of a molecule in the DFT code, with a search for lower electronic states, 2 runs (14 atoms): 18 to 19 s each on one H200."]}